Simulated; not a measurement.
{"fragment": "C2H4", "formula": "C2H4", "face": "γ-TiAl(110)", "about": "Part of a network of reactions for the thermal atomic layer deposition of TiAl on itself. The slab was cut from the crystal at rev-vdW-DF2's lattice (a = 2.808, c = 4.064 Å), and is 8.4 Å thick, with its lowest 57% of atoms held and Al outermost. Its indices are those of the usual four-atom cell, whose a is √2 times that one. In rev-vdW-DF2 it had the lowest surface energy, by only 1 to 3%, of 8 endings of 5 low-index faces that aren't polar, each in its smallest cell, at chemical potentials midway between those of the film's equilibria with its two neighbouring solids. In rev-vdW-DF2's tests of this slab with Cl, CO and an adatom, a finer k-mesh than the energies' moved an energy of adsorption by up to 0.02 eV (1.3%), a wider cell (where the site was the same) by 0.02 eV (1.4%), and more held layers by 0.09 eV (6.0%), where the percentages are of those energies' mean size. The film is taken to be this form of the crystal, though it may grow in another, or be amorphous. The clean slab has no moment in rev-vdW-DF2, but r²SCAN+rVV10 has a magnetic state that is 5 meV an atom lower, which isn't used.", "method": "Plane-wave PAW DFT. rev-vdW-DF2 made the structures and vibrations, from starts that learned potentials proposed, and r²SCAN+rVV10, optB88-vdW and RPBE are single points on those structures. optB88-vdW is close kin to rev-vdW-DF2, so their agreement shows little, and RPBE has no dispersion, so it binds large fragments too weakly. A star marks what is adsorbed. Each fragment is alone in its cell on a clean face, where a film that grows is crowded and rough. Energies are electronic, with no zero-point energy unless they say so. The slab is Al48Ti36, with its lowest 48 atoms held, in a cell of 1.37 nm² by 25 Å, with a dipole correction. Its k-mesh is 2×2 shifted for structures and 3×3 for energies, which are extrapolated from a Gaussian smearing of 0.2 eV. Each energy had a search for lower electronic states. rev-vdW-DF2's also tested for a magnet, and the other methods have spin only where it found one. Free molecules and solids were relaxed in rev-vdW-DF2 too, in cells and meshes of their own, and each method has one cutoff for them and the slab. Atoms count as bonded within 1.22 times the sum of their covalent radii plus 0.1 Å, and hollows of different stacking aren't told apart. Wavenumbers are with the slab held still, so by the reduced mass the stretch of a bond to one of its atoms is too low, by up to about half where that atom is much the lighter.", "search": "The learned potential PET-MAD relaxed 40 starts, which were made by docking it at random sites. It then tried 16 changes to the lowest. Another learned potential relaxed 96 more starts. DFT relaxed 5 of the proposed structures.", "known_errors": ["Against 9 binding energies of H, O and small molecules on Ru, Rh and Ir, derived from measurements, the mean absolute error was 0.33 eV (29% of the mean size) in rev-vdW-DF2, 0.49 (43%) in r²SCAN+rVV10, 0.33 (29%) in optB88-vdW and 0.29 (25%) in RPBE. In rev-vdW-DF2, all of them were too strong. RPBE's error is mostly that of NH₃ and two alkanes, which it binds too weakly or not at all. In rev-vdW-DF2, 7 differences between them of over 0.2 eV (0.61 on average) were 25% off, and 100% had the right sign. So rev-vdW-DF2 missed our pass mark (0.2 eV and 25%, with differences under 50% off and 85% right in sign). Trends between faces are barely tested. No measured case had a halogen, a precursor or a large ligand, or was on Mo or a compound.", "A random 75 early fragments were searched again, about three times as hard and from another seed. In rev-vdW-DF2 that found a state over 0.1 eV lower (3% of a mean formation energy) in 6 of them, by at most 0.8 eV. The larger ones among them had had about 50 to 65 starts on PET-MAD, where later ones have 112."], "adsorption_energy_eV": {"reaction": "C2H4(g) → C2H4*", "rev-vdW-DF2": -0.31, "r²SCAN+rVV10": -0.42, "optB88-vdW": -0.23, "RPBE": 0.53, "range": "0.95 eV, 255% of their mean size (0.19 eV without RPBE)", "signs": "differ, but only by RPBE's"}, "formation_energy_eV": {"reaction": "2 CH4(g) → C2H4* + 2 H2(g)", "rev-vdW-DF2": 2.05, "r²SCAN+rVV10": 2.2, "optB88-vdW": 2.09, "RPBE": 2.95, "range": "0.90 eV, 39% of their mean size (0.15 eV without RPBE)", "signs": "agree"}, "desorption": {"about": "Whole, by detailed balance with an ideal gas, assuming that every collision sticks with no barrier, on 15 sites a nm². It may react sooner. The adsorbate's atoms vibrate harmonically on a rigid slab, with imaginary modes and those under 50 cm⁻¹ raised to that, which understates the entropy of what is loosely bound.", "°C": [200, 300, 400], "rev-vdW-DF2_zero_point_change_on_adsorbing_eV": -0.01, "free_energy_of_adsorption_at_10_Pa_eV": {"r²SCAN+rVV10": [0.8, 1.06, 1.31]}, "log10_rate_constant_per_s": {"r²SCAN+rVV10": [12.7, 13.4, 13.9]}, "unbound_at_this_structure_or_too_weakly_bound_for_a_rate_in": ["rev-vdW-DF2", "optB88-vdW", "RPBE"]}, "in_rev-vdW-DF2": {"bonded": "C to 1 Al and 1 Ti; C to 1 Al and 2 Ti; H to 1 Ti", "bonds_to_the_slab_Å": {"C1–Al(s)": [2.14], "C1–Ti(s)": [2.37], "C4–Al(s)": [2.1], "C4–Ti(s)": [2.43, 2.47], "H6–Ti(s)": [2.09]}, "own_bonds_Å": {"C1–H2": 1.12, "C1–H3": 1.1, "C1–C4": 1.5, "C4–H5": 1.12, "C4–H6": 1.14}, "bader_charge_e": -1.49, "bader_charges_e": {"C1": -0.68, "H2": -0.01, "H3": 0.03, "C4": -0.77, "H5": -0.02, "H6": -0.04}, "work_function_eV": {"clean": 4.29, "with_it": 3.94}, "d_band_centre_of_the_bonded_atoms_when_clean_eV": 1.13, "largest_move_of_a_slab_atom_Å": 0.4, "wavenumbers_cm-1": "192 267 290 354 383 431 665 942 968 1038 1131 1166 1345 1366 2488 2715 2770 2991", "poses_and_their_eV_above_it_on_the_structures_mesh": [["no bond to the slab", -0.01], ["C to 1 Al and 1 Ti; C to 1 Al and 2 Ti; H to 1 Ti", 0.0], ["no bond to the slab", 0.02], ["C to 1 Al and 2 Ti; H to 1 Ti (×2); C to 1 Al", 0.1]], "structure_Å": "C1 0.00 0.00 1.25; H2 0.70 0.51 1.96; H3 -0.24 -0.96 1.73; C4 -1.17 0.88 0.94; H5 -1.90 0.91 1.80; H6 -0.80 1.96 0.91; Ti(s) -0.68 -0.58 -0.94; Al(s) 1.62 0.65 0.01; Ti(s) -0.83 2.11 -1.17; Al(s) -3.04 0.67 0.02"}, "run_times": ["a search for a fragment's poses with the learned potential PET-MAD (90 atoms): 173 s on 16 vCPUs (AMD EPYC).", "relaxations with a learned potential, and not DFT (90 atoms): 11 s on one shared H100.", "rev-vdW-DF2 relaxation of a slab, 6 runs (84 to 90 atoms): 24 to 211 s each on 16 vCPUs (AMD EPYC, Intel Xeon).", "rev-vdW-DF2 single point on a slab, with a search for lower electronic states, 4 runs (84 to 90 atoms): 22 to 685 s each on 16 vCPUs (AMD EPYC, Intel Xeon).", "r²SCAN+rVV10 single point on a slab, with a search for lower electronic states, 2 runs (84 to 90 atoms): 85 to 165 s each on 16 vCPUs (AMD EPYC).", "optB88-vdW single point on a slab, with a search for lower electronic states, 2 runs (84 to 90 atoms): 35 to 62 s each on 16 vCPUs (AMD EPYC).", "RPBE single point on a slab, with a search for lower electronic states, 2 runs (84 to 90 atoms): 26 to 121 s each on 16 vCPUs (AMD EPYC, Intel Xeon).", "rev-vdW-DF2 force constants of an adsorbate by finite differences in the DFT code (90 atoms): 798 s on 16 vCPUs (Intel Xeon)."]}